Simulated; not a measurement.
{"formula": "BaSr6Mg2", "space_group": "P4/mmm", "property": "Bader charges", "method": {"name": "r²SCAN, with Bader's analysis of the density", "program": "our DFT code", "known_error": "In our tests on over 100 crystals, our DFT code's and VASP's mean charges of an element differed by 0.01 e in the median, and by about 0.3 e at most, in perchlorates, where our DFT code's match a calculation with all the electrons."}, "notes": ["Sites are numbered by element in the order of the structure's list, and are given only where an element's atoms differ by 0.05 e or more.", "A Bader charge is not an oxidation state: in a salt it's usually smaller, and in an alloy it also counts how the atoms share the space.", "Our own script averages the atoms' charges, and gives any maximum of the density on a bond between two like atoms of a non-metal or metalloid to those atoms."], "caution": "Some of these results are doubtful; see the notes after them.", "structure": {"cell": {"a": 5.807, "c": 13.726}, "sites": [["Ba", "1a", 0, 0, 0], ["Sr", "1b", 0, 0, 0.5], ["Sr", "1d", 0.5, 0.5, 0.5], ["Sr", "4i", 0, 0.5, 0.2646], ["Mg", "2h", 0.5, 0.5, 0.107]], "relaxed_in": "r²SCAN", "starting_structure": "a calculated one from the Alexandria database"}, "values": {"mean_charges_e": null}, "ground_state": {"method": "r²SCAN", "program": "our DFT code", "energy_above_hull_meV_per_atom": 87, "magnetic_order": "antiferromagnetic"}, "notes_on_the_results": {"notes": ["A run for this analysis departs from the ground state's: a moment differs by 0.21 μB. So one of the two isn't converged, or they are in different states. For that reason its figures, which follow, don't count as the crystal's values.", "Bader charges, in e, as each element's mean: Ba +1.11, Sr +0.32 and Mg −1.51.", "Where an element's atoms differ, their charges by site are: Sr1 −0.10, Sr2 +0.00 and Sr3 +0.50.", "The atoms' regions have mean volumes, in Å³, of: Ba 42.9, Sr 47.6 and Mg 67.0.", "The remaining notes are on the crystal's structure and ground state.", "Another structure of this formula, one from Alexandria in space group C2/m, lies 44 meV per atom below the crystal.", "DFT often gives a metal weak moments that the real one lacks, so this one's may not be real."]}, "run_times": {"this_property": ["Our DFT code, r²SCAN single point with Bader charges, 2 runs (18 atoms, 100 k-points, spin-polarised): 2.5 min each on 16 vCPUs (Intel Xeon)."]}}